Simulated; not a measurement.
{"formula": "FeC2O4·2H2O", "space_group": "C2/c", "property": "band gap and magnetic moments under pressure", "method": {"name": "r²SCAN+U+rVV10 (U = 2.5 eV on Fe), from cells of slightly less and more volume with the shape and atoms relaxed, at 0 K", "program": "dft", "known_error": "In our tests of r²SCAN on nine mostly stiff crystals without moments, the gap's dE/d ln V was on average 1.0 eV from the measured one and its dE/dP 7 meV per GPa, though a soft crystal's error per GPa can be many times that, and those tests say nothing of a magnet's slopes."}, "notes": ["Its molecules, chains or layers are only weakly bound to one another, so the modulus, and any slope per GPa, is rough.", "The remaining notes are on the crystal's structure and ground state.", "In our tests on oxides, the gap in r²SCAN with a U missed measured ones by 0.5 eV on average, and was about as often too wide as too narrow.", "r²SCAN+U+rVV10 can choose the wrong magnetic order, or give one to a crystal that really has none."], "caution": "The crystal's structure or ground state is in some doubt; see the notes after the results.", "structure": {"cell": {"a": 11.026, "b": 5.555, "c": 9.374, "beta": 124.17}, "sites": [["Fe", "4e", 0, 0.0571, 0.25], ["H", "8f", 0.1729, 0.1575, 0.1445], ["H", "8f", 0.2731, -0.123, 0.8472], ["C", "8f", 0.051, 0.4418, 0.8499], ["O", "8f", 0.0878, 0.3568, 0.4232], ["O", "8f", 0.0882, 0.24, 0.9217], ["O", "8f", 0.1891, 0.0576, 0.2396]], "relaxed_in": "r²SCAN+U+rVV10 (U = 2.5 eV on Fe)", "starting_structure": "a measured one from the Crystallography Open Database"}, "values": {"gap_slope_with_pressure_meV_per_GPa": -78.4, "gap_slope_with_log_volume_eV": 1.59, "least_direct_gap_slope_with_log_volume_eV": 1.59, "log_moment_slope_with_log_volume": 0.01, "hydrostatic_bulk_modulus_GPa": 20.3}, "ground_state": {"method": "r²SCAN+U+rVV10", "program": "dft", "energy_above_hull_meV_per_atom": 41, "band_gap_eV": 2.03, "magnetic_order": "antiferromagnetic"}, "notes_on_the_results": {"notes": ["With 2% less and more volume (steps of 0.02 in ln V), and the shape and atoms relaxed, in the same magnetic order, the pressure changes by +0.44 and −0.37 GPa, which is a bulk modulus of 20.3 GPa. Each 1% of volume changes a by 0.90%, b by 0.04% and c by 0.35%, and the angles too.", "The r²SCAN+U+rVV10 gap changes by −31 meV when squeezed and by +33 meV when stretched, so dE/d ln V is 1.59 eV and dE/dP is −78.4 meV per GPa.", "The gap stays direct, so the least direct gap has nearly the same slope.", "The integral of the spin density's size, which is 0.31 μB per atom, changes by −0.01% when squeezed and by +0.01% when stretched, so d ln m/d ln V is 0.01.", "The remaining notes are on the crystal's structure and ground state.", "Its volume ends 8% smaller and its cell's a ends 9% shorter than in the measured structure from which it began. The calculation leaves out thermal and zero-point expansion."]}, "run_times": {"this_property": ["r²SCAN+U+rVV10 relaxation in a fixed cell, 9 runs (52 atoms, 96 k-points, spin-polarised): from 34 s (1 step) to 4.5 min (6 steps) on 16 vCPUs, summing to 21 min.", "r²SCAN+U+rVV10 single point with band energies, 3 runs (52 atoms, 96 k-points, bands at 79 k-points, spin-polarised): 36 to 91 s each on 16 vCPUs, summing to 3.0 min.", "Together these used 6.3 vCPU-hours."]}}